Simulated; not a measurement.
{"formula": "Ca5Zn3", "space_group": "I4/mcm", "property": "magnetic moments under pressure", "method": {"name": "r²SCAN, from cells of slightly less and more volume with the shape and atoms relaxed, at 0 K", "program": "dft", "known_error": "In our tests of r²SCAN on three strongly magnetic metals, the net moment's fall with pressure was within 12% of the measured one in two of them, but three times too small in YFe₂, and in 29 crystals whose d ln m/d ln V was 1 or more, another meta-GGA found no magnetic order in half, and typically differed by a factor of two in the rest."}, "caution": "The crystal's structure or ground state is in some doubt; see the notes after the results.", "structure": {"cell": {"a": 7.784, "c": 15.521}, "sites": [["Ca", "4c", 0, 0, 0], ["Ca", "16l", 0.1735, 0.6735, 0.1471], ["Zn", "4a", 0, 0, 0.25], ["Zn", "8h", 0.3868, 0.8868, 0]], "relaxed_in": "r²SCAN", "starting_structure": "a calculated one from the Materials Project"}, "values": {"log_moment_slope_with_log_volume": -0.8, "hydrostatic_bulk_modulus_GPa": 29.1}, "ground_state": {"method": "r²SCAN", "program": "dft", "energy_above_hull_meV_per_atom": 0, "magnetic_order": "ferromagnetic"}, "notes_on_the_results": {"notes": ["With 2% less and more volume (steps of 0.02 in ln V), and the shape and atoms relaxed, in the same magnetic order, the pressure changes by +0.60 and −0.56 GPa, which is a bulk modulus of 29.1 GPa. Each 1% of volume changes a by 0.28% and c by 0.44%.", "The integral of the spin density's size, which is 0.15 μB per atom, changes by +1.43% when squeezed and by −1.76% when stretched, so d ln m/d ln V is −0.80. The net moment changes by +0.006 and −0.012 μB per formula unit.", "The remaining notes are on the crystal's structure and ground state.", "DFT often gives a metal weak moments that the real one lacks, so this one's may not be real."]}, "run_times": {"this_property": ["r²SCAN relaxation in a fixed cell, 7 runs (16 atoms, 200 k-points, spin-polarised): from 35 s (1 step) to 79 s (3 steps) on 16 vCPUs (AMD EPYC), summing to 6.4 min."]}}